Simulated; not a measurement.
{"formula": "Zr2TiIr3", "space_group": "Imma", "property": "magnetic ground state among collinear orders", "method": {"name": "r²SCAN", "program": "dft", "known_error": "On metals with no moment on V to Ni or in an f shell in our tests, it told rightly whether a magnet has a net moment or is an antiferromagnet in 4 of 7, gave moments to 7 of 18 that have no magnetic order, and made weak magnets' moments several times too large. Its competing phases and elements may have used any of our builds. Put on one zero, their energies agreed within 0.13 meV per atom in nine of ten, but about one magnetic run in fifty ended in another state."}, "notes": ["The moments are spins alone, and a site's is that within a sphere whose radius is about 0.4 of its atom's shortest bond.", "A label such as Zr1 counts that element's sites, in the structure's order.", "The values with spin–orbit coupling rest on a further run, with no atom moved and the spins started along c. All the others leave it out."], "caution": "Some of these results are doubtful; see the notes after them.", "structure": {"cell": {"a": 4.344, "b": 7.167, "c": 12.818}, "sites": [["Zr", "4e", 0, 0.25, 0.1783], ["Zr", "4e", 0, 0.25, 0.4845], ["Ti", "4e", 0, 0.25, 0.8376], ["Ir", "4a", 0, 0, 0], ["Ir", "8h", 0, 0.0389, 0.6683]], "relaxed_in": "r²SCAN", "starting_structure": "a calculated one from the Alexandria database"}, "values": {"magnetic_order": "antiferromagnetic", "kind_of_order_is_decided_in_this_method": true, "net_moment_μB_per_formula_unit": 0.0, "site_moments_μB": {"Zr1": [0.28, -0.28], "Zr2": [0.05, -0.05]}, "with_spin_orbit": {"sizes_of_spin_moments_μB": {"Zr": {"from": 0.05, "to": 0.29}}}, "without_it_on_the_same_k_points": {"sizes_of_spin_moments_μB": {"Zr": {"from": 0.05, "to": 0.29}}}, "list_of_orders": [{"order": "the ground state's order (spins opposed in half of the Zr1–Zr1 pairs at 5.81 Å)", "energy_meV_per_magnetic_atom": -6.3}, {"order": "spins opposed in all of the Zr1–Zr1 pairs at 5.81 Å", "energy_meV_per_magnetic_atom": -2.5}, {"order": "parallel spins", "energy_meV_per_magnetic_atom": 0}, {"order": "no moments", "energy_meV_per_magnetic_atom": 2.8}]}, "ground_state": {"method": "r²SCAN", "program": "dft", "energy_above_hull_meV_per_atom": 75}, "notes_on_the_results": {"notes": ["By their coarse meshes of k-points, the list's energies can be several meV off.", "The crystal lies 75 meV per atom above another structure of this formula, one built by analogy with a form of HfZr₂Ir₃, in space group Immm.", "Spins are parallel out to 4.34 Å, and opposed in half of the Zr1–Zr1 pairs at 5.81 Å and in none at 6.77 Å. DFT often gives a metal weak moments that the real one lacks, so this one's may not be real.", "This is the lowest state found from ten collinear starts. The list's distances and energies, per magnetic atom, are from rougher runs with fewer k-points, on the structure relaxed from parallel spins. With the two compared states relaxed and with the full k-points, this state lies 6.3 meV per magnetic atom below parallel spins. The atoms that count as magnetic here are half of the Zr."]}}